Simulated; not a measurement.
{"property": "migration barrier, by several methods", "host": "HfO2", "host_structure": "monoclinic", "defect": "interstitial Cu", "charge": 1, "unpaired_electrons": 0, "definition": "The highest point of the lowest path that was found on which the guest can travel without end in at least one direction, counted from the defect's lowest form (a form is a relaxed local minimum), at a fixed charge and spin. As for diffusion in equilibrium, the path needn't pass through that form, though a guest that starts there has to get out of it first. The guest may take a host atom's site while that atom stays beside it (within 3.3 Å for the lowest form, unless the path has a lower one, and about 4.7 Å on the way, or 0.3 Å more in the larger cell). It leaves out the energy to form the defect, and any trapping at others. That path is r²SCAN's, for travel within the (1 0 0) plane. A rough first look in r²SCAN tried the charges +2, +1 and 0. This one was taken as the lowest of those over part of the gap. It needn't be the stable one at a given Fermi level.", "in_every_method": "The structures are r²SCAN's, in fixed supercells on the host's r²SCAN lattice, and the other methods' values are at those. A method shares the doubts of those that it builds on. There is no zero-point, thermal or spin–orbit term, and the two functionals have no added dispersion term. The values are for supercells with no spin polarisation, and a state with opposite moments on two parts of the defect can be lower. A charged cell has a uniform background, and no correction, which would nearly cancel in a barrier.", "check_against_measurements": "The only measured barriers of interstitials in oxides were of H, Li and He in TiO₂, SnO₂ and In₂O₃. The methods agreed far better with each other than with those. The search can miss a lower form or path, which no later method would mend, and a measured barrier can include trapping or be along a harder direction.", "methods": [{"method": "r²SCAN", "program": "dft", "how": "Plane-wave PAW DFT, on the host's r²SCAN lattice, with the supercell fixed and all atoms free. Forms were relaxed from many starts and joined by climbing-image elastic bands, in r²SCAN at 420 eV, in 96 sites with one mean-value k-point. The search then went on from its low forms and hops in 240 sites with the Γ point. In all it took 111 relaxations and 61 bands in r²SCAN. r²SCAN's barrier is from single points on the deciding structures, at 520 eV with one mean-value k-point. Those runs were made earlier, and aren't among the times below.", "known_error": "It missed 5 measured barriers in oxides by 0.42 eV on average (at worst 1.16 too low).", "barrier_eV": 1.86}, {"method": "HSE06", "program": "dft", "how": "r²SCAN's value, plus the change from r²SCAN to HSE06 in self-consistent single points, in 96 sites at 520 eV with one mean-value k-point.", "known_error": "It missed 5 measured barriers in oxides by 0.44 eV on average (at worst 1.17 too low).", "barrier_eV": 1.9}, {"method": "RPA+ on r²SCAN's orbitals", "program": "dft", "how": "r²SCAN's value, plus the change from r²SCAN to exact exchange with random-phase correlation and a local short-range correction, evaluated once on r²SCAN's orbitals. That is for the whole cell of 96 sites at 500 eV, without the cores' correlation, at the one k-point (½, ½, 0).", "known_error": "It missed 5 measured barriers in oxides by 0.47 eV on average (at worst 1.16 too low). Another k-point moved its change by up to 0.24 eV in a test with a small gap, and by 0.03 or less in four others.", "barrier_eV": 2.05, "each_run_with_its_scf": ["80.1 minutes on 60 vCPUs, with 39 GiB", "31.6 minutes on 60 vCPUs, with 39 GiB"]}, {"method": "RPA+ on HSE06's orbitals", "program": "dft", "how": "HSE06's value, plus the change from HSE06 to exact exchange with random-phase correlation and a local short-range correction, evaluated once on HSE06's orbitals. That is for the whole cell of 96 sites at 500 eV, without the cores' correlation, at the one k-point (½, ½, 0).", "known_error": "It missed 5 measured barriers in oxides by 0.47 eV on average (at worst 1.16 too low). Other k-points moved its change by up to 0.05 eV in five hops in Si and Ge.", "barrier_eV": 2.04, "each_run_with_its_scf": ["75.4 minutes on 60 vCPUs, with 62 GiB", "80.0 minutes on 60 vCPUs, with 62 GiB"]}, {"method": "CCSD(T) embedded in RPA+", "program": "dft", "how": "The value in RPA+ on HSE06's orbitals, plus the change when coupled cluster with singles, doubles and perturbative triples replaces it for 58 electrons on and around 1 Cu and 5 O, in the same cell and at the same k-point. It keeps about 8 to 11 virtual natural orbitals for each occupied one, with an MP2 correction for more. The rest of the crystal stays in RPA+.", "known_error": "It missed 5 measured barriers in oxides by 0.46 eV on average (at worst 1.13 too low). A larger region or more virtual orbitals moved it by up to 0.03 eV in five simple closed-shell hops.", "barrier_eV": 1.97, "each_run_with_its_scf_and_rpa": ["177.8 minutes on 60 vCPUs, with 63 GiB", "120.6 minutes on 60 vCPUs, with 63 GiB"]}], "warnings_in_those_runs": {"correlation_precision": "With these settings, the correlated method runs partly below double precision."}, "structures": {"about": "r²SCAN's places in the smaller cell, in Å, of the atoms near the change, at the minimum and then at the saddle, where like atoms are paired by nearness. The saddle needn't lie beside the minimum, so the arrows needn't show a single hop, and an atom's periodic image may be nearer to the guest than the place that is shown. A star marks CCSD(T)'s region.", "unit_cell_ang": [[5.114, 0.0, 0.0], [0.0, 5.182, 0.0], [-0.871, 0.0, 5.223]], "supercell_ang": [[-1.741, 0.0, 10.446], [9.357, 0.0, 5.223], [-0.871, 10.363, 5.223]], "atoms": ["Cu* 0.00 0.00 0.00 → -0.18 -1.16 1.12", "O* -1.59 -0.88 0.74 → -1.90 -0.69 0.83", "O* 0.72 -0.51 2.39 → 0.86 -0.43 2.45", "O* 0.72 1.28 -1.20 → 0.61 1.16 -1.13", "O* 1.26 -1.48 -0.28 → 1.23 -1.48 -0.26", "O* 0.19 -3.12 1.41 → 0.27 -3.13 1.38", "Hf -0.55 -2.58 -0.50 → -0.52 -2.66 -0.70", "Hf -1.05 0.61 2.27 → -1.06 0.77 2.27", "O -1.17 -1.02 -1.87 → -1.20 -1.04 -1.85", "Hf 1.93 -2.05 1.71 → 2.09 -2.09 1.72", "O 0.17 2.08 1.46 → 0.18 2.13 1.46", "Hf 2.50 0.13 -0.96 → 2.36 0.13 -0.92", "O -2.18 1.63 0.55 → -2.14 1.71 0.52", "Hf -0.58 2.76 -0.44 → -0.55 2.72 -0.48", "Hf -2.78 0.14 -0.91 → -2.79 0.16 -0.90", "O -2.07 -0.98 3.36 → -2.06 -0.95 3.39", "O -2.12 -3.59 0.50 → -2.06 -3.54 0.44", "O -1.65 1.67 -2.08 → -1.69 1.67 -2.09", "Hf -0.10 0.56 -3.11 → -0.11 0.56 -3.06", "Hf -3.21 -2.03 1.71 → -3.25 -2.01 1.72", "O 1.64 -0.50 -2.81 → 1.62 -0.50 -2.82"]}, "run_times": ["r²SCAN single point, in the DFT code, 2 runs (97 atoms): 14 to 17 s each on 16 vCPUs (AMD EPYC).", "HSE06 single point, in the DFT code, 2 runs (97 atoms): 88 to 98 s each on 16 vCPUs (AMD EPYC).", "RPA+ single point on r²SCAN's orbitals, in the DFT code, 2 runs (97 atoms): 1,894 to 4,808 s each on 60 vCPUs (AMD EPYC, Intel Xeon).", "RPA+ single point on HSE06's orbitals, in the DFT code, 2 runs (97 atoms): 4,527 to 4,802 s each on 60 vCPUs (Intel Xeon).", "CCSD(T) within RPA+ single point on HSE06's orbitals, in the DFT code, 2 runs (97 atoms): 7,238 to 10,668 s each on 60 vCPUs (Intel Xeon)."]}